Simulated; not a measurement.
{"formula": "NdMnPO", "space_group": "P4/nmm", "property": "altermagnetism and spin splitting", "method": {"name": "r²SCAN", "program": "our DFT code", "known_error": "Its classing of a given order agreed with a second analysis for all 137 antiferromagnets in our tests, so it is as sure as the calculated order and structure."}, "notes": ["In the calculated order, spins are opposed in all of the Mn–Mn pairs at 2.83 Å and in none at 4.01 Å. The real crystal's pattern can be another.", "The class leaves out the moments of the 4f electrons that are held in the core, and so holds only while those have no order of their own.", "The remaining notes are on the crystal's structure and ground state.", "Nd is calculated as trivalent, with its 4f electrons held in the core, so their moment and levels are left out. Its PAW file is pslibrary's, regenerated with an added f projector that was set by agreement with VASP.", "r²SCAN can choose the wrong magnetic order, or give one to a crystal that really has none."], "caution": "The crystal's structure or ground state is in some doubt; see the notes after the results.", "values": {"is_altermagnet_without_4f_moments": false, "largest_spin_moment_within_a_sphere_without_4f_moments_μB": 3.67}, "structure": {"origin_choice": 2, "cell": {"a": 4.005, "c": 8.728}, "sites": [["Nd", "2c", 0.25, 0.25, 0.3634], ["Mn", "2a", 0.75, 0.25, 0], ["P", "2c", 0.25, 0.25, 0.8416], ["O", "2b", 0.75, 0.25, 0.5]], "relaxed_in": "r²SCAN", "starting_structure": "a calculated one from the Materials Project"}, "ground_state": {"method": "r²SCAN", "program": "our DFT code", "energy_above_hull_meV_per_atom": 0, "magnetic_order_without_4f_moments": "antiferromagnetic"}, "notes_on_the_results": {"notes": ["It isn't an altermagnet, since an inversion takes one spin's atoms to the other's, which makes the two spins' bands the same at every k-point. None of the orders that were searched is one.", "The remaining notes are on the crystal's structure and ground state.", "Without a U, the gap in r²SCAN of a compound with moments on an open d shell can be several times too narrow."]}}